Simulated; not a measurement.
{"subject": "A step of wet etching: the Si–O bond of Si(OH)₃–OSi(NH₂)₃, attacked in water by OH⁻, with 3 further water molecules", "context": "The cluster is a free molecule that stands for one site of silicon oxynitride, with no lattice to hold it. The etchant is met in TMAH, KOH and ammonia baths. Clusters and etchants are crossed systematically, so this needn't be a workable etch, and one step's rate isn't a film's etch rate.", "cluster_smiles": "N[Si](N)(N)[O:2][Si:1](O)(O)O", "etchant_smiles": "[OH-:3]", "numbered_atoms": "1 is the centre, 2 leaves it, and 3 or an atom like it attacks. Protons on N, O, S and halogens are free to move, so the names are of the starting forms.", "total_charge": -1, "method": {"search": "A learned potential (OrbMol-v2), with a correction for the solvent that we fitted to DFT, searched at random for the complexes, intermediates and saddles, with protons passing directly or by way of the other molecules. It kept only paths on which the named etchant breaks the named bond, though a water may bind the centre too, and which leave the cluster's other bonds whole. So an attack by another of the molecules, on another bond or on a capping group may be faster. Most of that search ran on a quicker network that we taught to copy the potential, which then refined the lowest. All structures are closed shells, so no path by way of radicals, or of the solid's own electrons and holes, was searched.", "structures_and_vibrations": "B3LYP-D4 in PySCF, in a C-PCM continuum of water with SMD's radii (but at least 2 Å for metals), then converged the lowest candidates, followed each saddle downhill to both its ends by relaxations in short steps, and gave the vibrations, by differences of its forces. Its basis is def2-SVP on H to F, and def2-TZVP on heavier atoms without the main groups' f functions, with diffuse functions on N, chalcogens and halogens. Every structure, vibration and energy here is from DFT or beyond. ", "energies": "Final energies are single points by PySCF, in the def2-TZVPD basis with density fitting, in SMD's continuum of water at 25 °C, with SMD18's radii for Br and I and at least 2 Å for each metal. Elements past Kr have def2's scalar-relativistic core potentials, and there is no other relativity, no spin–orbit coupling and no counterpoise correction. The second continuum is C-PCM, with 1.2 times the van der Waals radii (1.32 Å for H, and at least 2.4 Å for metals) and no surface tensions. The values in a vacuum are on the same structures. There most ions with two or more negative charges don't bind their last electrons, which only the basis holds in. CCSD(T) is a composite estimate of its basis limit in a vacuum, with ωB97M-V's solvation energy added: Hartree–Fock in quadruple zeta, MP2's correlation extrapolated from triple and quadruple zeta (both by PySCF), and Psi4's DLPNO-CCSD(T) less its local MP2 in triple zeta, with its normal cut-offs, but for a tight one on pairs and looser ones on triples. The bases are jun-cc-pV(n+d)Z for H, B to F and Al to Cl, cc-pwCVnZ for the d block, and aug-cc-pwCVnZ less its highest diffuse shell for the heavier p block, with core potentials from Cu on. The d block's outer cores and the heavier p block's d shells are correlated, and other cores are frozen. On 14 small reactions of ours, the local approximation was 0.014 eV (0.6% of their mean size) from canonical CCSD(T) on average, and at most 0.04 eV (3%), and bound every complex a little too weakly.", "charges_and_bond_orders": "Charges, Wiberg's bond orders (both in intrinsic atomic orbitals) and frontier levels are ωB97M-V's in SMD. Atoms are numbered by their lines in that point's own structure, and angles are in degrees.", "free_energies": "A free energy adds to each method's energy the zero-point and thermal terms of a rigid rotor and harmonic oscillator, with Grimme's free-rotor entropy for soft modes, at 1 mol/L. Each state is the lowest arrangement that was found for it, with no symmetry number or entropy of conformers, so values are for one bond. Changes of conformer and of hydrogen bonds, the moves of protons away from an intermediate's centre or within the reactants' and products' complexes, and a metal's uptake of water are all taken to be fast.", "barriers_and_rates": "The barrier is the largest rise in free energy along the path, from the separate reactants, their complex, or any intermediate that is reached before that rise's top. B3LYP-D4, with estimated thermal terms, judges which minima off the path are so reached. But where such a minimum seemed deep enough to raise the barrier, and its way in lay within about 30 kJ/mol of that top, ωB97M-V at 25 °C settles it for all methods. Every method's barrier is along the path that is lowest by ωB97M-V, which needn't be its own lowest. Rates are Eyring's, with no tunnelling or recrossing. The continuum is that of pure water at 25 °C at every temperature, which is a rough stand-in for a hot or concentrated bath, and its own entropy is counted in the energy. Bringing molecules together costs a gas's entropy here, so a barrier from the separate reactants probably grows too fast with temperature, by roughly 15 kJ/mol in 100 K, and these rates give no reliable activation energy."}, "known_errors": "These calculations missed their check against measurements, in every method. On 31 measured rates of molecules in water, ωB97M-V's barriers are 13 kJ/mol (17%) off on average, which is over a hundredfold in rate. It orders 49 of 53 clearly different pairs of molecules' rates rightly, but its differences are about as far off as the measured ones are large. Against 19 etch rates of Si, Ge and their compounds, each taken as one site's barrier, it's 27 kJ/mol (30%) off, and orders only 16 of 21 clear pairs rightly, so it doesn't predict selectivities. Its 22 activation energies are 30 kJ/mol (51%) too low on average. No molecule tested an oxidation, fluoride's attack on Si, or any bond of Si or Ge but Si–O, and nothing tested HfO₂, ZrO₂, a low-k film or any III–V compound but AlN. For Si–O bonds, ωB97M-V's barriers are 13 kJ/mol (19%) too high on average for four methylsiloxanes with H₃O⁺ and OH⁻, but 30 (30%) too low against six etch rates of silica. Water's own path also runs in such a bath, so a barrier above water's doesn't mean that this etchant slows the step. In our own tests, three new searches in place of the one, with an earlier and less thorough way of following them up, moved 102 barriers by 4 kJ/mol (6%) on average, 13 of them by over 10, and by at most 26. Converging and vibrating the structures again in a triple-zeta basis on every atom moved 21 smaller cases' barriers by 1.2 kJ/mol (1.4%) on average, and by at most 4. The forces leave out the grid's response. Adding it, on a finer grid, moved 34 structures' free energies by 0.3 kJ/mol on average (0.4% of a typical barrier), and by at most 3.", "separate_reactants": {"about": "The zero of every level is the cluster alone at 1 mol/L, and the etchant together with its waters at 1 mol/L, each in the continuum.", "cluster": {"centre": "Si6", "centre's_charge": 1.95, "centre's_neighbours": [{"atoms": "Si6–O5", "group": "O(Si), which leaves", "length_ang": 1.632, "bond_order": 0.72, "charge": -1.03, "hydrogen_bonds_accepted": 0}, {"atoms": "Si6–O7", "group": "OH", "length_ang": 1.635, "bond_order": 0.75, "charge": -0.92, "hydrogen_bonds_accepted": 0, "angle_from_the_leaving_atom": 113}, {"atoms": "Si6–O8", "group": "OH", "length_ang": 1.639, "bond_order": 0.76, "charge": -0.94, "hydrogen_bonds_accepted": 0, "angle_from_the_leaving_atom": 107}, {"atoms": "Si6–O9", "group": "OH", "length_ang": 1.636, "bond_order": 0.75, "charge": -0.92, "hydrogen_bonds_accepted": 0, "angle_from_the_leaving_atom": 111}], "highest_filled_eV": -9.578, "lowest_empty_eV": 0.594}, "etchant_with_its_waters": {"molecules": "OH⁻ + 3 H₂O", "highest_filled_eV": -9.85}}, "mechanism": "associative: the centre takes a new group, and the bond breaks afterwards", "lowest_path_found": [{"point": "the reactants' complex", "molecules": "Si₂H₈N₃O₄⁻ + 4 H₂O", "free_energy_at_25_C_kJ_per_mol": {"ωB97M-V": -10.0, "PBE0-D3(BJ)": -14.1, "r²SCAN-D4": -17.2, "LC-ωPBE-D3(BJ)": -5.5, "ωB97M-V in C-PCM": -5.9}, "energy_without_thermal_terms_by_ωB97M-V_kJ_per_mol": -96.7, "centre": "Si6", "centre's_charge": 1.87, "centre's_neighbours": [{"atoms": "Si6–O5", "group": "O(Si), which leaves", "length_ang": 1.657, "bond_order": 0.65, "charge": -1.02, "hydrogen_bonds_accepted": 0}, {"atoms": "Si6–O7", "group": "OH", "length_ang": 1.663, "bond_order": 0.7, "charge": -0.93, "hydrogen_bonds_accepted": 0, "angle_from_the_leaving_atom": 107}, {"atoms": "Si6–O8", "group": "OH", "length_ang": 1.652, "bond_order": 0.72, "charge": -0.95, "hydrogen_bonds_accepted": 0, "angle_from_the_leaving_atom": 106}, {"atoms": "Si6–O9", "group": "O", "length_ang": 1.586, "bond_order": 0.97, "charge": -1.12, "hydrogen_bonds_accepted": 2, "angle_from_the_leaving_atom": 112}]}, {"point": "saddle 1", "what": "Between the two ends of its descents, Si6–O10 forms.", "unstable_mode_per_cm": "218i", "that_mode_mostly_changes": ["Si6–O10"], "free_energy_at_25_C_kJ_per_mol": {"ωB97M-V": 46.3, "PBE0-D3(BJ)": 50.4, "r²SCAN-D4": 44.6, "LC-ωPBE-D3(BJ)": 53.6, "ωB97M-V in C-PCM": 50.1}, "energy_without_thermal_terms_by_ωB97M-V_kJ_per_mol": -35.2, "centre": "Si6", "centre's_charge": 1.9, "centre's_neighbours": [{"atoms": "Si6–O5", "group": "O(Si), which leaves", "length_ang": 1.626, "bond_order": 0.7, "charge": -1.01, "hydrogen_bonds_accepted": 0}, {"atoms": "Si6–O7", "group": "OH", "length_ang": 1.688, "bond_order": 0.64, "charge": -0.9, "hydrogen_bonds_accepted": 1, "angle_from_the_leaving_atom": 99}, {"atoms": "Si6–O8", "group": "OH", "length_ang": 1.654, "bond_order": 0.73, "charge": -0.92, "hydrogen_bonds_accepted": 0, "angle_from_the_leaving_atom": 116}, {"atoms": "Si6–O9", "group": "OH", "length_ang": 1.655, "bond_order": 0.73, "charge": -0.92, "hydrogen_bonds_accepted": 0, "angle_from_the_leaving_atom": 117}, {"atoms": "Si6–O10", "group": "OH", "length_ang": 2.378, "bond_order": 0.21, "charge": -0.93, "hydrogen_bonds_accepted": 2, "angle_from_the_leaving_atom": 83}]}, {"point": "intermediate 1", "what": "an adduct", "molecules": "Si₂H₁₀N₃O₅⁻ + 3 H₂O", "free_energy_at_25_C_kJ_per_mol": {"ωB97M-V": 12.4, "PBE0-D3(BJ)": 17.7, "r²SCAN-D4": 14.0, "LC-ωPBE-D3(BJ)": 16.8, "ωB97M-V in C-PCM": 19.8}, "energy_without_thermal_terms_by_ωB97M-V_kJ_per_mol": -74.9, "centre": "Si6", "centre's_charge": 1.85, "centre's_neighbours": [{"atoms": "Si6–O5", "group": "O(Si), which leaves", "length_ang": 1.809, "bond_order": 0.49, "charge": -1.01, "hydrogen_bonds_accepted": 1}, {"atoms": "Si6–O7", "group": "OH", "length_ang": 1.707, "bond_order": 0.64, "charge": -0.9, "hydrogen_bonds_accepted": 1, "angle_from_the_leaving_atom": 87}, {"atoms": "Si6–O8", "group": "OH", "length_ang": 1.693, "bond_order": 0.67, "charge": -0.93, "hydrogen_bonds_accepted": 0, "angle_from_the_leaving_atom": 89}, {"atoms": "Si6–O9", "group": "OH", "length_ang": 1.762, "bond_order": 0.57, "charge": -0.97, "hydrogen_bonds_accepted": 0, "angle_from_the_leaving_atom": 176}, {"atoms": "Si6–O10", "group": "OH", "length_ang": 1.683, "bond_order": 0.7, "charge": -0.95, "hydrogen_bonds_accepted": 0, "angle_from_the_leaving_atom": 93}]}, {"point": "saddle 2", "what": "Between the two ends of its descents, Si6–O5 breaks.", "unstable_mode_per_cm": "178i", "that_mode_mostly_changes": ["O5–Si6"], "free_energy_at_25_C_kJ_per_mol": {"ωB97M-V": 30.2, "PBE0-D3(BJ)": 33.2, "r²SCAN-D4": 26.7, "LC-ωPBE-D3(BJ)": 37.1, "ωB97M-V in C-PCM": 36.8}, "energy_without_thermal_terms_by_ωB97M-V_kJ_per_mol": -57.3, "centre": "Si6", "centre's_charge": 1.88, "centre's_neighbours": [{"atoms": "Si6–O5", "group": "O(Si), which leaves", "length_ang": 2.253, "bond_order": 0.25, "charge": -1.05, "hydrogen_bonds_accepted": 1}, {"atoms": "Si6–O7", "group": "OH", "length_ang": 1.662, "bond_order": 0.71, "charge": -0.93, "hydrogen_bonds_accepted": 0, "angle_from_the_leaving_atom": 79}, {"atoms": "Si6–O8", "group": "OH", "length_ang": 1.649, "bond_order": 0.75, "charge": -0.95, "hydrogen_bonds_accepted": 0, "angle_from_the_leaving_atom": 88}, {"atoms": "Si6–O9", "group": "OH", "length_ang": 1.692, "bond_order": 0.64, "charge": -0.95, "hydrogen_bonds_accepted": 0, "angle_from_the_leaving_atom": 172}, {"atoms": "Si6–O10", "group": "OH", "length_ang": 1.667, "bond_order": 0.7, "charge": -0.92, "hydrogen_bonds_accepted": 0, "angle_from_the_leaving_atom": 82}]}, {"point": "the products' complex", "molecules": "SiH₇N₃O + SiH₃O₄⁻ + 3 H₂O", "free_energy_at_25_C_kJ_per_mol": {"ωB97M-V": -6.3, "PBE0-D3(BJ)": -11.9, "r²SCAN-D4": -17.4, "LC-ωPBE-D3(BJ)": -1.2, "ωB97M-V in C-PCM": -5.6}, "energy_without_thermal_terms_by_ωB97M-V_kJ_per_mol": -91.2, "centre": "Si6", "centre's_charge": 1.87, "centre's_neighbours": [{"atoms": "Si6–O5", "group": "OH(Si), which leaves", "length_ang": 3.601, "bond_order": 0, "charge": -0.93, "hydrogen_bonds_accepted": 1}, {"atoms": "Si6–O7", "group": "O", "length_ang": 1.594, "bond_order": 0.93, "charge": -1.09, "hydrogen_bonds_accepted": 2}, {"atoms": "Si6–O8", "group": "OH", "length_ang": 1.651, "bond_order": 0.73, "charge": -0.96, "hydrogen_bonds_accepted": 0}, {"atoms": "Si6–O9", "group": "OH", "length_ang": 1.665, "bond_order": 0.69, "charge": -0.93, "hydrogen_bonds_accepted": 0}, {"atoms": "Si6–O10", "group": "OH", "length_ang": 1.658, "bond_order": 0.71, "charge": -0.97, "hydrogen_bonds_accepted": 0}]}], "barrier": {"at_25_C_kJ_per_mol": {"ωB97M-V": 56.2, "PBE0-D3(BJ)": 64.5, "r²SCAN-D4": 61.9, "LC-ωPBE-D3(BJ)": 59.2, "ωB97M-V in C-PCM": 56.0}, "range_over_the_methods_kJ_per_mol": 8.5, "that_range_as_percent_of_ωB97M-V's_barrier": 15, "by_ωB97M-V_it_runs": "from the reactants' complex to saddle 1", "its_parts_by_ωB97M-V_kJ_per_mol": {"energy_in_a_vacuum": 15.6, "the_continuum": 45.9, "zero_point_energy": -6.3, "thermal_enthalpy": -0.5, "minus_T_times_entropy": 1.5}, "the_same_rise_by_the_structures'_B3LYP-D4_kJ_per_mol": 70.0}, "rates": [{"celsius": 25, "barrier_by_ωB97M-V_kJ_per_mol": 56.2, "log10_of_the_rate_per_second_with_1_mol_per_L_of_etchant": {"ωB97M-V": 2.9, "PBE0-D3(BJ)": 1.5, "r²SCAN-D4": 2.0, "LC-ωPBE-D3(BJ)": 2.4, "ωB97M-V in C-PCM": 3.0}, "log10_of_the_dilute_rate_constant_from_the_separate_reactants_by_ωB97M-V_L_per_mol_s": 4.7}, {"celsius": 80, "barrier_by_ωB97M-V_kJ_per_mol": 58.3, "log10_of_the_rate_per_second_with_1_mol_per_L_of_etchant": {"ωB97M-V": 4.2, "PBE0-D3(BJ)": 3.3, "r²SCAN-D4": 3.7, "LC-ωPBE-D3(BJ)": 3.1, "ωB97M-V in C-PCM": 3.7}}], "net_reaction": {"about": "That bond's reaction with the neutral reagent, between separate molecules in the continuum with no explicit water, each at 1 mol/L but for water, which is pure. Against eight measured equilibria, ωB97M-V's net reactions are 28 kJ/mol (109%) too favourable for the four in which HF replaces a borate's OH, and 6 (47%) off on average for the rest.", "smiles": "N[Si](N)(N)O[Si](O)(O)O + O >> N[Si](N)(N)O + O[Si](O)(O)O", "free_energy_at_25_C_kJ_per_mol": {"ωB97M-V": 6.0, "PBE0-D3(BJ)": 9.6, "r²SCAN-D4": 7.6, "LC-ωPBE-D3(BJ)": 9.6, "CCSD(T)": 6.3, "ωB97M-V in C-PCM": 5.4}, "energy_without_thermal_terms_by_ωB97M-V_kJ_per_mol": 28.8}, "starts_in_the_search": 9403, "series": ["Si(OH)₃ bound to another Si through O, in which what changes is the group that leaves", "Si(OH)₃–OSi(NH₂)₃ with each etchant"], "structures_ang": {"the separate cluster": ["N -0.229 -0.606 -2.475", "Si -0.112 0.302 -1.038", "N 0.829 1.681 -1.358", "N -1.522 0.916 -0.222", "O 0.503 -0.795 0.056", "Si 0.556 -0.918 1.683", "O 2.072 -0.787 2.280", "O -0.428 0.244 2.290", "O 0.147 -2.424 2.173", "H -0.582 -0.177 -3.327", "H -0.462 -1.596 -2.439", "H 1.677 1.617 -1.917", "H 0.871 2.460 -0.706", "H -1.877 1.817 -0.541", "H -2.312 0.276 -0.131", "H 2.533 0.060 2.184", "H -0.942 0.701 1.571", "H -0.721 -2.770 1.918"], "the reactants' complex": ["N 2.380 -0.822 -0.560", "Si 1.300 0.312 0.183", "N 0.753 1.334 -1.091", "N 1.834 1.379 1.431", "O 0.177 -0.641 0.875", "Si -1.337 -0.828 1.523", "O -1.142 -1.367 3.085", "O -1.974 -2.166 0.793", "O -2.191 0.502 1.399", "O 0.788 -2.059 -2.541", "O -0.738 2.695 2.008", "O -2.119 1.041 -1.229", "O -1.890 -1.656 -1.906", "H 2.674 -1.613 0.014", "H 3.202 -0.436 -1.026", "H 1.013 1.104 -2.049", "H 0.783 2.343 -0.952", "H 2.039 0.968 2.343", "H 2.558 2.060 1.201", "H -1.056 -0.677 3.758", "H -1.981 -2.103 -0.195", "H -2.257 0.889 -0.249", "H 1.385 -1.625 -1.871", "H -1.312 1.905 1.795", "H 0.174 2.361 1.851", "H -2.010 -0.684 -1.777", "H -1.146 1.204 -1.272", "H 1.031 -1.656 -3.389", "H -0.940 -1.765 -2.151"], "saddle 1": ["N -1.923 1.443 -1.423", "Si -0.534 0.427 -1.236", "N 0.786 0.979 -2.190", "N -0.811 -1.224 -1.635", "O -0.187 0.496 0.355", "Si -0.057 -0.111 1.858", "O -1.611 0.230 2.420", "O 0.810 0.806 2.927", "O -0.085 -1.758 2.019", "O 2.150 -0.630 1.139", "O 1.829 -2.291 -0.904", "O 2.869 1.553 -0.170", "O -3.687 0.309 0.549", "H -1.855 2.386 -1.036", "H -2.323 1.507 -2.360", "H 0.634 1.756 -2.832", "H 1.420 0.299 -2.606", "H -0.942 -1.457 -2.620", "H -1.484 -1.746 -1.074", "H -1.826 -0.084 3.309", "H 1.759 0.750 2.730", "H 0.755 -2.140 1.717", "H 2.736 -0.989 1.821", "H 2.000 -1.678 -0.124", "H 0.927 -2.035 -1.199", "H 2.654 0.734 0.376", "H 2.188 1.519 -0.875", "H -3.015 0.249 1.264", "H -3.178 0.702 -0.200"], "intermediate 1": ["N -1.803 -1.047 -0.928", "Si -1.282 0.108 0.252", "N -1.716 -0.374 1.859", "N -1.970 1.643 -0.156", "O 0.333 0.184 0.197", "Si 1.702 1.362 0.089", "O 2.082 0.632 -1.407", "O 2.339 0.703 1.512", "O 3.114 2.413 0.029", "O 0.671 2.693 0.084", "O -0.494 -2.975 2.121", "O 0.073 -0.365 -3.032", "O 1.323 -2.367 0.027", "H -1.534 -2.021 -0.783", "H -2.783 -1.014 -1.207", "H -1.299 0.158 2.624", "H -2.710 -0.503 2.054", "H -2.709 2.016 0.439", "H -2.180 1.850 -1.132", "H 2.883 1.007 -1.797", "H 1.772 0.000 1.855", "H 2.972 3.184 -0.536", "H -0.288 2.477 0.032", "H -0.952 -2.099 2.088", "H 0.167 -2.906 1.399", "H 0.801 -0.008 -2.472", "H -0.623 -0.618 -2.380", "H 1.013 -1.426 0.022", "H 1.097 -2.706 -0.851"], "saddle 2": ["N -2.075 -0.932 -1.098", "Si -1.042 0.376 -0.586", "N -1.526 0.716 1.055", "N -1.207 1.865 -1.488", "O 0.493 -0.072 -0.682", "Si 2.346 1.188 -0.444", "O 2.873 0.080 -1.566", "O 1.453 2.479 -0.946", "O 3.855 1.942 -0.303", "O 2.172 0.737 1.151", "O -0.398 -1.427 2.560", "O 1.118 -2.405 0.391", "O -2.524 -2.725 1.075", "H -3.030 -0.679 -1.354", "H -1.693 -1.510 -1.848", "H -1.216 1.608 1.442", "H -2.518 0.605 1.270", "H -1.973 2.487 -1.231", "H -1.172 1.799 -2.507", "H 2.131 -0.491 -1.818", "H 0.485 2.348 -1.138", "H 3.877 2.692 0.306", "H 1.361 0.232 1.307", "H -0.754 -0.629 2.087", "H 0.225 -1.825 1.912", "H 0.898 -1.536 -0.067", "H 2.080 -2.392 0.501", "H -2.379 -2.124 0.298", "H -1.861 -2.407 1.721"], "the products' complex": ["N -2.885 -1.287 -1.671", "Si -1.792 -0.183 -0.956", "N -2.257 -0.011 0.701", "N -1.645 1.458 -1.524", "O -0.316 -0.852 -1.211", "Si 1.592 1.739 0.406", "O 1.743 0.563 -0.660", "O 0.240 2.652 0.157", "O 2.806 2.877 0.367", "O 1.613 1.183 1.968", "O -0.088 -0.927 2.332", "O 0.804 -2.803 0.435", "O 3.223 -1.504 0.003", "H -3.889 -1.141 -1.583", "H -2.661 -1.716 -2.566", "H -2.368 0.929 1.078", "H -2.997 -0.614 1.057", "H -2.484 2.038 -1.461", "H -1.248 1.574 -2.457", "H 0.508 -0.267 -1.010", "H -0.441 2.262 -0.460", "H 3.689 2.569 0.616", "H 1.031 0.398 2.138", "H -0.856 -0.603 1.795", "H 0.272 -1.662 1.783", "H 3.678 -1.286 0.830", "H 1.726 -2.468 0.332", "H 0.301 -2.246 -0.203", "H 2.699 -0.672 -0.235"]}, "run_times": ["search by a learned potential (OrbMol-v2) plus a model of solvation (29 atoms): 940 s on 32 vCPUs (AMD EPYC).", "convergence of saddles, with the descents to their ends, by B3LYP-D4 in C-PCM water, in PySCF, 2 runs (29 atoms): 662 to 730 s each on 8 vCPUs (AMD EPYC, Intel Xeon).", "relaxation of the lowest candidates by B3LYP-D4 in C-PCM water, in PySCF, 4 runs (18 to 29 atoms): 226 to 480 s each on 8 vCPUs (Intel Xeon).", "vibrations by B3LYP-D4 in C-PCM water, in PySCF, 5 runs (29 atoms): 499 to 810 s each on 32 vCPUs (AMD EPYC, Intel Xeon).", "search by a learned potential (OrbMol-v2) plus a model of solvation, 3 runs (11 to 18 atoms): 99 to 298 s each on 16 vCPUs (AMD EPYC).", "vibrations by B3LYP-D4 in C-PCM water, in PySCF (18 atoms): 260 s on 16 vCPUs (Intel Xeon).", "relaxation of the lowest candidates by B3LYP-D4 in C-PCM water, in PySCF, 4 runs (3 to 12 atoms): 17 to 146 s each on 4 vCPUs (AMD EPYC).", "vibrations by B3LYP-D4 in C-PCM water, in PySCF, 4 runs (3 to 12 atoms): 7 to 191 s each on 4 vCPUs (AMD EPYC).", "search by a learned potential (OrbMol-v2) plus a model of solvation, 2 runs (3 to 9 atoms): 10 to 208 s each on 4 vCPUs (AMD EPYC).", "def2-TZVPD single points in PySCF, in four functionals in SMD water, and in ωB97M-V also in C-PCM and a vacuum, 5 runs (29 atoms): 689 to 819 s each on 8 vCPUs (AMD EPYC).", "def2-TZVPD single points in PySCF, in four functionals in SMD water, and in ωB97M-V also in C-PCM and a vacuum, 5 runs (3 to 18 atoms): 18 to 283 s each on 4 vCPUs (AMD EPYC, Intel Xeon)."]}